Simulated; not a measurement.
{"formula": "AmAsO4", "space_group": "I4_1/a", "property": "Bader charges", "method": {"name": "r²SCAN, with Bader's analysis of the density", "program": "our DFT code", "known_error": "In our tests on over 100 crystals, our DFT code's and VASP's mean charges of an element differed by 0.01 e in the median, and by about 0.3 e at most, in perchlorates, where our DFT code's match a calculation with all the electrons."}, "notes": ["A Bader charge is not an oxidation state: in a salt it's usually smaller, and in an alloy it also counts how the atoms share the space.", "Our own script averages the atoms' charges, and gives any maximum of the density on a bond between two like atoms of a non-metal or metalloid to those atoms.", "The values leave out spin–orbit coupling.", "The remaining notes are on the crystal's structure and ground state.", "Nearly all the compounds of Am from which the hull is built are copies of like elements' compounds, so a missing competing phase is likelier than usual.", "A partly filled 5f shell has several states in r²SCAN, and a calculation can end in one that is up to 0.1 eV per atom above the lowest, with another gap and another ranking of the magnetic orders. In our tests against measurement, r²SCAN bound trivalent americium too weakly, by about 0.8 eV for each Am atom, and tetravalent by 0.4. So it can make americium divalent where it really isn't.", "The ground state's moments on americium are the spins alone, without the orbital moments that spin–orbit coupling brings. In trivalent americium, the usual kind, the orbital moment cancels the spin, so americium may really have no moment.", "r²SCAN puts the filled 5f levels of americium too high and the empty ones too low, so the real gap may be much wider than r²SCAN's, as it was by 1.5 to 2 eV in our tests of three dioxides.", "The ground state's two gaps alone don't show whether spin–orbit coupling has inverted the bands.", "With spin–orbit coupling a gap in r²SCAN is usually too narrow, unless the bands are inverted, so it needn't be nearer the real one than the gap without.", "r²SCAN can choose the wrong magnetic order, or give one to a crystal that really has none."], "structure": {"origin_choice": 2, "cell": {"a": 5.124, "c": 11.502}, "sites": [["Am", "4a", 0, 0.25, 0.125], ["As", "4b", 0, 0.25, 0.625], ["O", "16f", 0.1376, 0.0059, 0.704]], "relaxed_in": "r²SCAN", "starting_structure": "a guess, made by putting other elements into another crystal's structure, with its cell estimated from like compounds, by learned potentials and a fit to DFT's volumes"}, "values": {"mean_charges_e": {"Am": 2.24, "As": 2.85, "O": -1.27}, "mean_basin_volumes_Å3": {"Am": 16.8, "As": 7.0, "O": 12.9}}, "ground_state": {"method": "r²SCAN", "program": "our DFT code", "energy_above_hull_meV_per_atom": 0, "magnetic_order": "antiferromagnetic"}, "run_times": {"this_property": ["Our DFT code, r²SCAN single point with Bader charges (12 atoms, 256 k-points, spin-polarised): 2.0 min on 4 vCPUs (Intel Xeon)."]}}